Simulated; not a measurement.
{"formula": "Ti4AlCO2", "space_group": "P6_3/mmc", "property": "plasma frequency and Fermi velocity", "method": {"name": "r²SCAN", "program": "The DFT code and BoltzTraP2 26.3.1", "known_error": "In our tests on 28 metals, its plasma frequencies missed the measured ones by 13% in the median and were mostly too high, most of all in the magnets Fe and FeSn, at 1.7 and 2.6 times the measured."}, "notes": ["BoltzTraP2 interpolated the bands from 736 irreducible k-points. The sums over the Fermi surface are at 300 K, without spin–orbit coupling. The plasma frequency is Drude's, unscreened. All electrons are taken to have one mean free path λ, which isn't calculated. Correlations that make electrons heavier are left out."], "structure": {"cell": {"a": 2.957, "c": 24.22}, "sites": [["Ti", "4e", 0, 0, 0.1599], ["Ti", "4f", "1/3", "2/3", 0.0487], ["Al", "2c", "1/3", "2/3", 0.25], ["C", "2a", 0, 0, 0], ["O", "4f", "1/3", "2/3", 0.6053]], "relaxed_in": "r²SCAN", "starting_structure": "a calculated one, made by putting other elements into a structure from the Materials Project or the Crystallography Open Database and relaxing it with the learned potential PET-OMat"}, "values": {"plasma_frequency_eV": 2.94, "rms_fermi_velocity_1e5_m_per_s": 2.58, "resistivity_times_mean_free_path_1e-16_ohm_m2": 15.8, "lowest_plasma_frequency_eV": 2.58, "highest_plasma_frequency_eV": 3.1, "resistivity_times_mean_free_path_along_best_axis_1e-16_ohm_m2": 14.1, "resistivity_times_mean_free_path_along_worst_axis_1e-16_ohm_m2": 21.0}, "ground_state": {"method": "r²SCAN", "program": "dft", "energy_above_hull_meV_per_atom": 59, "magnetic_order": "none"}, "notes_on_the_results": {"notes": ["The plasma frequency is 3.10 eV in the ab plane and 2.58 along c, with a root mean square of 2.94. On their own k-mesh, these sums have 0.57 states per eV and atom at the Fermi level.", "The resistivity times λ is 14.1 × 10⁻¹⁶ Ω m² in the ab plane and 21.0 along c, with a harmonic mean of 15.8."]}, "run_times": {"this_property": ["r²SCAN single point with band energies, 7 runs (16 atoms, 338 k-points): from 10 s (bands at 60 k-points) to 30 s (bands at 320 k-points) on 16 vCPUs (AMD EPYC), summing to 2.3 min.", "BoltzTraP2, band interpolation and Boltzmann transport, 4 runs (16 atoms, 8 bands): from 3 s (60 irreducible k-points) to 9 s (736 irreducible k-points) on 4 vCPUs (AMD EPYC), summing to 21 s.", "Together these used 38 vCPU-minutes."]}}